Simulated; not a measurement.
{"formula": "Ba7Cl2F12", "space_group": "P-6", "property": "dielectric response", "method": {"name": "r²SCAN perturbation theory, at 0 K", "program": "dft", "known_error": "In our tests against measurements, in r²SCAN, electronic permittivities of main-group and closed-shell compounds were typically 4% too high (65 crystals), and static ones under 20 were 4% off (85, mostly measured at room temperature)."}, "notes": ["The indices and the reflectance, at normal incidence, hold well below the gap and above the vibrations, and the polarisability is by Clausius and Mossotti's relation. A single permittivity is a mean over directions, and the single index and the reflectance follow from the mean electronic permittivity. The principal indices are listed lowest first, and the birefringence is their spread.", "Tensors have x along a and y in the plane of a and b, and a Born tensor is that of the atom at its site's listed position, with a row for each direction of the field. An element's sites are numbered in the structure's order.", "The listed frequencies are harmonic, at Γ and transverse, with each degenerate set given once. Stability away from Γ wasn't calculated.", "The static permittivity is for a cell that keeps its shape, so it leaves out any part from a piezoelectric strain.", "The remaining notes are on the crystal's structure and ground state.", "The gap of a halide in r²SCAN is typically 25 to 35% too narrow, by our tests."], "structure": {"cell": {"a": 10.638, "c": 4.166}, "sites": [["Ba", "1a", 0, 0, 0], ["Ba", "3j", 0.409, 0.1095, 0], ["Ba", "3k", 0.1128, 0.7112, 0.5], ["Cl", "1c", "1/3", "2/3", 0], ["Cl", "1f", "2/3", "1/3", 0.5], ["F", "3j", 0.1217, 0.2767, 0], ["F", "3j", 0.4314, 0.3688, 0], ["F", "3k", 0.0494, 0.4358, 0.5], ["F", "3k", 0.2159, 0.1179, 0.5]], "relaxed_in": "r²SCAN", "starting_structure": "a calculated one from the Materials Project"}, "values": {"static_permittivity": 9.83, "electronic_permittivity": 2.57, "ionic_permittivity": 7.26, "refractive_index": 1.6, "principal_refractive_indices": [1.603, 1.603, 1.606], "birefringence": 0.004, "reflectance_below_the_gap": 0.054, "electronic_polarisability_Å3_per_formula_unit": 33.5, "static_permittivity_tensor": [[9.38, 0, 0], [0, 9.38, 0], [0, 0, 10.7]], "electronic_permittivity_tensor": [[2.57, 0, 0], [0, 2.57, 0], [0, 0, 2.58]], "born_charges_e": [{"site": "Ba1", "mean": 2.66, "tensor": [[2.79, -0.03, 0], [0.03, 2.79, 0], [0, 0, 2.41]]}, {"site": "Ba2", "mean": 2.63, "tensor": [[2.57, 0, 0], [-0.01, 2.77, 0], [0, 0, 2.56]]}, {"site": "Ba3", "mean": 2.64, "tensor": [[2.51, 0.02, 0], [0.01, 2.7, 0], [0, 0, 2.72]]}, {"site": "Cl1", "mean": -1.2, "tensor": [[-1.13, -0.01, 0], [0.01, -1.13, 0], [0, 0, -1.33]]}, {"site": "Cl2", "mean": -1.19, "tensor": [[-1.12, 0.01, 0], [-0.01, -1.12, 0], [0, 0, -1.32]]}, {"site": "F1", "mean": -1.37, "tensor": [[-1.38, -0.09, 0], [-0.09, -1.47, 0], [0, 0, -1.25]]}, {"site": "F2", "mean": -1.34, "tensor": [[-1.43, 0.05, 0], [0.05, -1.36, 0], [0, 0, -1.24]]}, {"site": "F3", "mean": -1.34, "tensor": [[-1.31, -0.1, 0], [-0.08, -1.36, 0], [0, 0, -1.36]]}, {"site": "F4", "mean": -1.31, "tensor": [[-1.31, -0.01, 0], [-0.02, -1.29, 0], [0, 0, -1.35]]}], "infrared_active_frequencies_cm-1": [42, 74, 80, 87, 112, 124, 125, 128, 134, 137, 140, 151, 193, 201, 213, 221, 230, 250, 250, 259, 298, 319], "permittivity_that_each_adds": [0.17, 0.11, 0.36, 0.09, 0.62, 0.0, 1.23, 0.12, 0.25, 0.98, 0.62, 0.1, 1.08, 0.26, 0.5, 0.16, 0.32, 0.06, 0.0, 0.16, 0.0, 0.07], "other_optical_frequencies_cm-1": [60, 67, 73, 80, 126, 132, 143, 165, 188, 195, 201, 222, 229, 235, 245, 252, 312, 340], "highest_polar_longitudinal_frequency_cm-1": 355}, "ground_state": {"method": "r²SCAN", "program": "dft", "energy_above_hull_meV_per_atom": 2, "magnetic_order": "none"}, "notes_on_the_results": {"notes": ["Of the 7.26 that the ions add to the mean permittivity, 1.23 comes from the vibration at 125 cm⁻¹ (kinetic energy 68% Cl and 22% Ba), 1.08 from that at 193 cm⁻¹ (90% F) and 0.98 from that at 137 cm⁻¹ (75% Cl, 14% F and 11% Ba). The lowest vibration that adds 0.1 or more is at 42 cm⁻¹ (97% Ba), and adds 0.17. The polar vibrations' mean frequency, weighted by what each adds and taken over inverse squares, is 123 cm⁻¹.", "The lowest optical vibration's kinetic energy is 97% Ba, and the highest one's 95% F."]}, "run_times": {"this_property": ["r²SCAN DFPT Γ-point phonons, permittivity and Born charges with their ground state (21 atoms, 54 k-points, further k-points of its own for the field's response): 71 s on 16 vCPUs (AMD EPYC)."]}}